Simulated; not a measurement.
{"formula": "BaSi7P10", "space_group": "P1", "property": "Bader charges", "method": {"name": "r²SCAN, with Bader's analysis of the density", "program": "our DFT code", "known_error": "In our tests on over 100 crystals, our DFT code's and VASP's mean charges of an element differed by 0.01 e in the median, and by about 0.3 e at most, in perchlorates, where our DFT code's match a calculation with all the electrons."}, "notes": ["Sites are numbered by element in the order of the structure's list, and are given only where an element's atoms differ by 0.05 e or more.", "A Bader charge is not an oxidation state: in a salt it's usually smaller, and in an alloy it also counts how the atoms share the space.", "Our own script averages the atoms' charges, and gives any maximum of the density on a bond between two like atoms of a non-metal or metalloid to those atoms."], "structure": {"cell": {"a": 6.217, "b": 8.159, "c": 8.205, "alpha": 106.81, "beta": 98.77, "gamma": 105.33}, "sites": [["Ba", "1a", -0.0025, 0.0012, 0.0006], ["Si", "1a", 0.0407, 0.825, 0.4482], ["Si", "1a", 0.2354, 0.586, 0.0877], ["Si", "1a", 0.4146, 0.2988, 0.7393], ["Si", "1a", 0.486, 0.6426, 0.5235], ["Si", "1a", 0.5692, 0.0114, 0.3635], ["Si", "1a", 0.665, 0.3833, 0.1721], ["Si", "1a", 0.9462, 0.4647, 0.6196], ["P", "1a", 0.1007, 0.3567, 0.818], ["P", "1a", 0.2089, 0.7265, 0.6458], ["P", "1a", 0.2783, 0.0919, 0.4573], ["P", "1a", 0.3527, 0.4328, 0.2534], ["P", "1a", 0.4492, 0.8454, 0.0838], ["P", "1a", 0.543, 0.1677, 0.9135], ["P", "1a", 0.6659, 0.5542, 0.7262], ["P", "1a", 0.7555, 0.9069, 0.5577], ["P", "1a", 0.8351, 0.2551, 0.3487], ["P", "1a", 0.9176, 0.6392, 0.1659]], "relaxed_in": "r²SCAN", "starting_structure": "a calculated one from the Open Quantum Materials Database"}, "values": {"mean_charges_e": {"Ba": 1.48, "Si": 2.06, "P": -1.59}, "charges_of_unlike_sites_e": {"P1": -1.57, "P2": -1.6, "P3": -1.6, "P4": -1.66, "P5": -1.55, "P6": -1.54, "P7": -1.61, "P8": -1.57, "P9": -1.61, "P10": -1.61}, "mean_basin_volumes_Å3": {"Ba": 27.4, "Si": 8.9, "P": 28.2}}, "ground_state": {"method": "r²SCAN", "program": "our DFT code", "energy_above_hull_meV_per_atom": 0, "magnetic_order": "none"}, "notes_on_the_results": {"notes": ["The remaining notes are on the crystal's structure and ground state.", "At its size, the gap in r²SCAN is typically 20 to 40% too narrow, by our tests, and can be under half the real one."]}, "run_times": {"this_property": ["Our DFT code, r²SCAN single point with Bader charges (18 atoms, 120 k-points): 12 s on 16 vCPUs (AMD EPYC)."]}}